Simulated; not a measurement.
{"formula": "FrCl4", "space_group": "P1", "property": "electric field gradients and quadrupole couplings", "method": {"name": "r²SCAN+rVV10", "program": "dft", "known_error": "In our tests on 74 crystals, 83 quadrupole couplings of various elements lay typically 10% from the measured ones, and within 25% four times in five, though small ones can be far off."}, "notes": ["The gradients are for atoms at rest. Vzz is the tensor's principal value of largest size. A coupling is the size of eQVzz/h, for the isotope's tabulated quadrupole moment Q (Stone, IAEA, INDC(NDS)-0833, 2021). A site's number counts its element's sites in the structure's order.", "We haven't compared a gradient at Fr1 and Fr2 with measurement, so the known error doesn't cover it.", "The values leave out spin–orbit coupling.", "The remaining notes are on the crystal's structure and ground state.", "Nearly all the compounds of Fr from which the hull is built are copies of like elements' compounds, so a missing competing phase is likelier than usual.", "DFT overbinds the Cl₃⁻ ion. In our test of the free ion, Cl⁻ and Cl₂ bind by 1.07 eV in CCSD(T), but by 1.50 in r²SCAN and 1.29 in HSE06. So a crystal that holds it can seem more stable than it is, by about that difference for each ion. In our tests on three salts of Br₃⁻ and I₃⁻, which are measured from the solid halogens, r²SCAN and HSE06 differed by under 0.1 eV, against 0.6 to 0.7 for those of F₃⁻.", "The gap of a halide in r²SCAN+rVV10 is typically 25 to 35% too narrow, by our tests."], "caution": "Some of these results are doubtful; see the notes after them.", "structure": {"cell": {"a": 5.441, "b": 6.985, "c": 9.313, "alpha": 94.45, "beta": 91.87, "gamma": 105.21}, "sites": [["Fr", "1a", 0, 0, 0], ["Fr", "1a", 0.523, 0.5825, 0.4972], ["Cl", "1a", 0.1094, 0.8123, 0.3234], ["Cl", "1a", 0.3312, 0.6082, 0.1182], ["Cl", "1a", 0.5118, 0.0699, 0.3206], ["Cl", "1a", 0.5222, 0.4712, 0.9707], ["Cl", "1a", 0.4902, 0.9835, 0.7528], ["Cl", "1a", 0.7773, 0.2922, 0.7428], ["Cl", "1a", 0.8751, 0.2949, 0.3095], ["Cl", "1a", 1.0467, 0.6034, 0.7378]], "relaxed_in": "r²SCAN+rVV10", "starting_structure": "a guess, made by putting other elements into another crystal's structure, with its cell estimated from like compounds, by learned potentials and a fit to DFT's volumes"}, "values": {"sites": {"Fr1": {"Vzz_1e21_V_per_m2": -10.6, "asymmetry": 0.67}, "Fr2": {"Vzz_1e21_V_per_m2": -12.3, "asymmetry": 0.84}, "Cl1": {"Vzz_1e21_V_per_m2": 15.4, "asymmetry": 0.61, "Vzz_axis": "towards a neighbouring Cl", "isotope": "35Cl", "quadrupole_coupling_size_MHz": 30.4, "highest_NQR_line_MHz": 16.1}, "Cl2": {"Vzz_1e21_V_per_m2": 52.8, "asymmetry": 0.02, "Vzz_axis": "towards a neighbouring Cl", "isotope": "35Cl", "quadrupole_coupling_size_MHz": 104, "highest_NQR_line_MHz": 52.1}, "Cl3": {"Vzz_1e21_V_per_m2": 56.3, "asymmetry": 0.01, "Vzz_axis": "towards a neighbouring Cl", "isotope": "35Cl", "quadrupole_coupling_size_MHz": 111, "highest_NQR_line_MHz": 55.6}, "Cl4": {"Vzz_1e21_V_per_m2": 49.5, "asymmetry": 0.05, "Vzz_axis": "towards a neighbouring Cl", "isotope": "35Cl", "quadrupole_coupling_size_MHz": 97.7, "highest_NQR_line_MHz": 48.9}, "Cl5": {"Vzz_1e21_V_per_m2": 26.6, "asymmetry": 0.02, "Vzz_axis": "towards a neighbouring Cl", "isotope": "35Cl", "quadrupole_coupling_size_MHz": 52.6, "highest_NQR_line_MHz": 26.3}, "Cl6": {"Vzz_1e21_V_per_m2": 52.9, "asymmetry": 0.05, "Vzz_axis": "towards a neighbouring Cl", "isotope": "35Cl", "quadrupole_coupling_size_MHz": 104, "highest_NQR_line_MHz": 52.2}, "Cl7": {"Vzz_1e21_V_per_m2": 36.4, "asymmetry": 0.05, "Vzz_axis": "towards a neighbouring Cl", "isotope": "35Cl", "quadrupole_coupling_size_MHz": 72.0, "highest_NQR_line_MHz": 36.0}, "Cl8": {"Vzz_1e21_V_per_m2": 29.1, "asymmetry": 0.03, "Vzz_axis": "towards a neighbouring Cl", "isotope": "35Cl", "quadrupole_coupling_size_MHz": 57.5, "highest_NQR_line_MHz": 28.8}}}, "ground_state": {"method": "r²SCAN+rVV10", "program": "dft", "energy_above_hull_meV_per_atom": 23, "magnetic_order": "none"}, "notes_on_the_results": {"notes": ["By Löwdin's projections, Cl2's p orbital along the axis of Vzz holds 1.10 electrons, and the two across it 1.98 each on average; Cl3's p orbital along the axis of Vzz holds 1.08 electrons, and the two across it 1.98 each on average; Cl6's p orbital along the axis of Vzz holds 1.11 electrons, and the two across it 1.96 each on average. These counts move charge from anions to cations, so they compare only between sites with like neighbours, and to about 0.03 electron. In our tests such counts followed large changes of a gradient, but not always those of about 10%.", "Where the asymmetry is near 1, Vzz's sign and axis say little.", "The remaining notes are on the crystal's structure and ground state.", "The crystal's relaxation moved far from the starting structure.", "Another structure of this formula, one built by analogy with a form of CsI₄, in space group P2_1/c, lies 8 meV per atom below the crystal."]}, "run_times": {"this_property": ["r²SCAN+rVV10 single point with electric field gradients (10 atoms, 120 k-points): 33 s on 16 vCPUs (Intel Xeon).", "r²SCAN+rVV10 single point (10 atoms, 120 k-points): 49 s on 16 vCPUs (Intel Xeon).", "Together these used 22 vCPU-minutes."]}}